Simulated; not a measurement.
{"material": "amorphous SiO₂/largely crystalline HfO₂ with an oxide layer of 50% B and 50% Sc", "family": "dipole layers between amorphous silica and largely crystalline hafnia", "design": {"dopant": "B", "codopant": "Sc", "share": 50}, "added_cations_1e14_per_cm2": {"B": 3.63, "Sc": 3.63}, "method": "Learned potentials made this structure. NEP89 quenched the two films, and PET-MAD relaxed them, and then, with every mass set to 25 u, melted the middle of the stack at 5000 K, held it at 3200 K for 4.5 ps, cooled it to 1400 K in 9 ps and then to 100 K, and relaxed it. r²SCAN at 500 eV (PAW, Γ point, dipole correction) then relaxed it for up to 12 steps, towards 0.12 eV/Å. Atoms tagged 0 stayed where the potentials put them, and those tagged 2 moved as one body. The undoped stacks' and crystalline oxides' values were calculated beforehand in the DFT code, with the same PAW files. A threshold shift is the vacuum step of a blank, which is the same stack with a layer of HfO₂, less this stack's.", "check_against_measurements": "This method missed its check: for six elements, differences between mean shifts were 0.32 V off, where 0.25 was allowed and predicting no change gives 0.44. That supports a large change's direction, and not its size. The other quantities are unchecked. No measured shift was compared for B. Measured with Sc alone, in other stacks: −0.05 V for a whole film of its oxide, with fixed charge taken out (Adachi et al., ECS Transactions 11(4), 157, 2007).", "limits": "There is no silicon channel, gate metal or fixed charge, and the layer was put at the interface by hand. The potentials have no explicit long-range electrostatics. PET-MAD's energies favour large dipoles more than r²SCAN's do, so it probably exaggerates differences between layers. The slab's free faces can set its gap. The melt's height is fixed by an assumed volume for each oxide, which the added thickness mostly repeats.", "note": "This is one small glass. Its step scatters from glass to glass by 0.6 to 1.2 V, depending on the layer, so only the mean of many is a prediction. A state's shares are as the DFT code divides it among the atoms, and another division would give other shares.", "zero_of_the_shifts": "The blank only adds HfO₂ to HfO₂, which should shift nothing, yet its vacuum step lies 0.26 ± 0.05 V from that of the stack with no layer, for an unknown cause. So the zero of these shifts is unsure by about that much, and those from the blank were mostly more negative than the measured ones. This layer's mean shift is negative from the blank and positive from the stack with no layer, so the calculation doesn't show which way it moves a threshold.", "threshold_shift_of_all_cells_V": {"mean": -0.208, "standard_error": 0.075, "cells": 126, "mean_from_the_stack_with_no_layer": 0.061}, "r2SCAN": {"vacuum_step_hafnia_less_silica_eV": -0.541, "slab_gap_eV": 4.507, "highest_filled_state_shares": {"O": 0.95, "Si": 0.0, "Hf": 0.04, "B": 0.0, "Sc": 0.01}, "lowest_empty_state_shares": {"O": 0.38, "Si": 0.0, "Hf": 0.59, "B": 0.0, "Sc": 0.03}, "threshold_shift_V": -1.289, "largest_force_left_eV_per_angstrom": 0.057, "dopants": {"B": {"effective_coordination_number": 3.17, "oxygen_bond_angstrom": 1.39, "share_of_its_oxygens_on_Si": 0.46, "share_of_its_oxygens_on_Hf": 0.54}, "Sc": {"effective_coordination_number": 5.14, "oxygen_bond_angstrom": 2.077, "share_of_its_oxygens_on_Si": 0.33, "share_of_its_oxygens_on_Hf": 0.61}}, "Si_O_Si_bridges": 41, "oxygens_on_one_Si": 13, "O_O_bonds": 0}, "structure_from_the_learned_potentials": {"cell_angstrom": [10.5, 10.5, 29.0], "elements": "O O Si O O Si O O O O Si Si O Si O O Si Si Si O Si O O O Si Si O O O O Si Si O O O O Si O O O O O Si O Si Si O Si O O O O Si O O O O O O O O Si O Si Si Si O O Si O O O O O Hf O O O O O O Hf Hf Hf Hf O Hf Hf O O O O O O O Hf O Hf O O O O O O Hf O Hf Hf O O Hf O Hf O O O O O Hf Hf Hf O O Hf O O O Hf O O O Hf Hf O O Hf O O O O Hf Hf O O O B O O Sc B O O B O O O O O B Sc O Sc O Sc", "tags": "10011100110111100111001010010100011010000001010000110001011001111111010121122121211112211111222221211221122211222122111111112222111221221211222211111111111111111111", "positions_angstrom": [[1.985, 3.725, 11.984], [4.109, 6.675, 7.574], [1.584, 4.051, 8.097], [9.831, 1.327, 10.569], [10.392, 4.966, 13.369], [2.808, 3.819, 10.631], [2.352, 7.379, 5.82], [8.678, 5.124, 7.714], [5.102, 0.815, 10.562], [8.609, 3.444, 9.769], [1.629, 8.667, 6.541], [1.481, 4.515, 13.27], [0.792, 0.843, 12.69], [1.804, 8.902, 9.779], [9.11, 9.994, 12.28], [1.655, 8.47, 8.167], [7.398, 9.168, 8.63], [6.786, 5.817, 13.094], [7.649, 10.147, 11.663], [5.234, 2.182, 12.989], [3.836, 0.393, 6.399], [2.869, 3.189, 7.629], [8.006, 4.946, 13.748], [0.127, 3.354, 7.933], [5.236, 2.555, 14.623], [7.943, 5.652, 6.35], [7.91, 9.407, 5.53], [2.318, 7.754, 10.77], [6.96, 10.434, 7.71], [6.948, 7.362, 13.506], [5.672, 6.67, 7.993], [6.789, 10.482, 6.089], [5.194, 10.15, 5.849], [0.444, 9.521, 10.472], [6.016, 9.097, 15.291], [5.534, 3.272, 6.755], [10.457, 0.141, 11.545], [0.074, 8.82, 6.053], [6.182, 8.06, 8.689], [6.534, 6.389, 6.662], [7.602, 4.289, 5.478], [2.514, 9.981, 6.147], [3.943, 3.288, 6.399], [2.81, 10.174, 9.975], [9.007, 8.393, 6.256], [5.902, 8.614, 13.748], [3.984, 0.674, 8.004], [2.973, 6.073, 6.568], [8.116, 2.613, 7.38], [3.692, 1.853, 5.645], [1.735, 4.446, 9.632], [4.066, 4.838, 10.797], [9.042, 3.619, 8.228], [3.614, 4.779, 5.745], [7.008, 1.477, 5.444], [6.607, 5.688, 11.478], [8.846, 6.849, 5.703], [3.199, 2.332, 10.118], [9.044, 3.29, 12.298], [8.65, 8.45, 7.854], [5.913, 5.393, 8.962], [3.758, 0.89, 9.602], [7.418, 1.386, 11.468], [8.795, 2.454, 11.01], [5.791, 1.945, 11.494], [5.657, 4.854, 10.467], [2.147, 5.954, 13.531], [6.037, 3.282, 10.644], [7.038, 2.917, 6.214], [7.629, 9.582, 10.164], [1.665, 5.462, 7.319], [6.498, 9.766, 12.69], [0.487, 5.906, 23.549], [3.758, 4.437, 17.737], [2.882, 3.942, 19.484], [8.127, 7.647, 21.54], [5.406, 0.652, 21.735], [4.58, 1.302, 15.421], [8.171, 2.395, 23.495], [4.104, 9.46, 19.959], [0.481, 2.406, 23.554], [5.688, 8.956, 17.239], [2.902, 7.864, 19.381], [2.282, 3.843, 16.379], [5.272, 5.817, 18.009], [0.48, 9.409, 23.555], [6.879, 4.146, 23.122], [7.893, 7.47, 19.373], [9.323, 9.284, 19.914], [4.176, 2.445, 19.919], [9.201, 5.796, 19.752], [4.156, 7.72, 17.809], [8.127, 4.144, 21.537], [8.171, 9.392, 23.501], [5.406, 4.152, 21.732], [1.629, 7.657, 23.126], [0.156, 0.654, 21.738], [3.224, 0.719, 19.272], [2.877, 7.663, 21.539], [9.325, 2.445, 19.95], [1.846, 9.757, 18.799], [8.127, 0.644, 21.542], [5.406, 7.655, 21.734], [1.387, 5.615, 16.222], [8.104, 4.209, 15.977], [0.154, 7.656, 21.74], [4.291, 2.402, 22.021], [6.877, 7.647, 23.125], [0.782, 2.466, 16.474], [9.212, 7.615, 17.931], [1.627, 0.656, 23.129], [8.176, 5.891, 23.495], [9.542, 2.401, 22.024], [9.371, 3.169, 14.638], [5.73, 2.4, 23.549], [2.922, 9.408, 23.5], [6.928, 2.214, 19.191], [4.524, 0.166, 17.555], [7.763, 4.043, 19.345], [0.028, 9.102, 18.157], [0.109, 2.388, 18.341], [3.795, 5.921, 19.812], [5.392, 5.2, 13.643], [8.059, 0.64, 19.432], [2.878, 4.155, 21.536], [2.927, 5.907, 23.49], [2.925, 2.41, 23.498], [9.544, 5.901, 22.023], [6.679, 7.301, 17.699], [6.762, 4.475, 17.516], [6.95, 9.599, 18.732], [9.54, 9.404, 22.027], [6.876, 0.647, 23.126], [9.626, 0.562, 18.031], [5.734, 5.9, 23.546], [4.294, 5.903, 22.018], [1.066, 0.016, 15.295], [0.156, 4.151, 21.738], [1.684, 2.077, 19.528], [1.207, 4.259, 18.393], [1.632, 4.154, 23.124], [4.29, 9.404, 22.025], [5.729, 9.4, 23.553], [2.877, 0.661, 21.543], [9.162, 3.822, 17.744], [0.901, 9.206, 15.119], [5.095, 5.932, 15.897], [4.209, 3.829, 15.07], [10.358, 5.855, 17.875], [4.108, 1.178, 16.708], [6.591, 5.768, 19.683], [3.178, 1.951, 17.297], [9.21, 4.047, 13.49], [1.171, 8.426, 13.986], [6.67, 2.969, 15.136], [9.277, 5.836, 15.984], [4.409, 8.272, 13.293], [1.756, 3.386, 14.403], [4.899, 5.081, 14.922], [0.332, 6.607, 14.927], [0.355, 8.44, 16.147], [0.502, 1.728, 14.522], [1.124, 7.308, 18.725], [2.636, 7.732, 12.723]]}, "structure_after_r2SCAN": {"cell_angstrom": [10.5, 10.5, 29.0], "elements": "O O Si O O Si O O O O Si Si O Si O O Si Si Si O Si O O O Si Si O O O O Si Si O O O O Si O O O O O Si O Si Si O Si O O O O Si O O O O O O O O Si O Si Si Si O O Si O O O O O Hf O O O O O O Hf Hf Hf Hf O Hf Hf O O O O O O O Hf O Hf O O O O O O Hf O Hf Hf O O Hf O Hf O O O O O Hf Hf Hf O O Hf O O O Hf O O O Hf Hf O O Hf O O O O Hf Hf O O O B O O Sc B O O B O O O O O B Sc O Sc O Sc", "tags": "10011100110111100111001010010100011010000001010000110001011001111111010121122121211112211111222221211221122211222122111111112222111221221211222211111111111111111111", "positions_angstrom": [[2.063, 3.498, 11.911], [4.109, 6.675, 7.574], [1.584, 4.051, 8.097], [9.928, 1.195, 10.452], [10.596, 4.738, 13.364], [2.893, 3.716, 10.588], [2.352, 7.379, 5.82], [8.678, 5.124, 7.714], [5.214, 0.672, 10.479], [8.651, 3.373, 9.761], [1.629, 8.667, 6.541], [1.674, 4.259, 13.241], [0.996, 0.733, 12.531], [1.889, 8.793, 9.776], [9.245, 9.949, 12.258], [1.655, 8.47, 8.167], [7.398, 9.168, 8.63], [6.971, 5.582, 13.034], [7.774, 10.054, 11.666], [5.351, 1.958, 12.892], [3.836, 0.393, 6.399], [2.869, 3.189, 7.629], [8.193, 4.71, 13.68], [0.127, 3.354, 7.933], [5.429, 2.224, 14.535], [7.943, 5.652, 6.35], [7.91, 9.407, 5.53], [2.435, 7.616, 10.71], [6.96, 10.434, 7.71], [7.138, 7.134, 13.423], [5.672, 6.67, 7.993], [6.789, 10.482, 6.089], [5.194, 10.15, 5.849], [0.513, 9.366, 10.439], [6.213, 8.774, 15.256], [5.534, 3.272, 6.755], [10.578, 0.039, 11.458], [0.074, 8.82, 6.053], [6.182, 8.06, 8.689], [6.534, 6.389, 6.662], [7.602, 4.289, 5.478], [2.514, 9.981, 6.147], [3.943, 3.288, 6.399], [2.892, 10.066, 9.985], [9.007, 8.393, 6.256], [6.09, 8.373, 13.696], [3.984, 0.674, 8.004], [2.973, 6.073, 6.568], [8.116, 2.613, 7.38], [3.692, 1.853, 5.645], [1.806, 4.397, 9.633], [4.141, 4.742, 10.802], [9.042, 3.619, 8.228], [3.614, 4.779, 5.745], [7.008, 1.477, 5.444], [6.763, 5.498, 11.417], [8.846, 6.849, 5.703], [3.312, 2.248, 10.066], [9.279, 3.134, 12.206], [8.65, 8.45, 7.854], [5.913, 5.393, 8.962], [3.827, 0.786, 9.603], [7.529, 1.29, 11.421], [8.919, 2.326, 10.939], [5.895, 1.816, 11.394], [5.728, 4.746, 10.434], [2.395, 5.668, 13.483], [6.079, 3.156, 10.536], [7.038, 2.917, 6.214], [7.719, 9.524, 10.155], [1.665, 5.462, 7.319], [6.666, 9.594, 12.702], [0.723, 5.408, 23.439], [4.006, 3.987, 17.645], [3.128, 3.445, 19.377], [8.363, 7.149, 21.43], [5.643, 0.154, 21.625], [4.794, 0.941, 15.299], [8.408, 1.898, 23.384], [4.352, 8.974, 19.836], [0.718, 1.908, 23.444], [5.885, 8.509, 17.188], [3.124, 7.384, 19.286], [2.509, 3.46, 16.298], [5.504, 5.372, 17.956], [0.716, 8.911, 23.445], [7.115, 3.649, 23.012], [8.132, 7.002, 19.28], [9.548, 8.813, 19.811], [4.411, 1.944, 19.804], [9.441, 5.312, 19.652], [4.367, 7.245, 17.717], [8.363, 3.647, 21.426], [8.408, 8.894, 23.39], [5.642, 3.654, 21.622], [1.865, 7.159, 23.016], [0.393, 0.156, 21.628], [3.451, 0.232, 19.155], [3.113, 7.165, 21.429], [9.569, 1.976, 19.834], [2.086, 9.27, 18.692], [8.363, 0.146, 21.432], [5.642, 7.157, 21.624], [1.617, 5.238, 16.161], [8.304, 3.861, 15.9], [0.391, 7.159, 21.629], [4.527, 1.905, 21.911], [7.114, 7.15, 23.014], [0.998, 2.095, 16.352], [9.448, 7.155, 17.844], [1.863, 0.159, 23.019], [8.412, 5.393, 23.385], [9.778, 1.903, 21.913], [9.56, 2.886, 14.526], [5.966, 1.902, 23.439], [3.159, 8.91, 23.389], [7.173, 1.746, 19.084], [4.707, -0.276, 17.401], [8.001, 3.569, 19.252], [0.256, 8.643, 18.077], [0.34, 1.929, 18.221], [4.037, 5.44, 19.716], [5.584, 4.931, 13.561], [8.302, 0.176, 19.326], [3.114, 3.657, 21.426], [3.164, 5.409, 23.38], [3.161, 1.912, 23.387], [9.78, 5.403, 21.912], [6.902, 6.864, 17.632], [6.989, 4.034, 17.448], [7.168, 9.168, 18.637], [9.776, 8.906, 21.916], [7.112, 0.149, 23.016], [9.874, 0.098, 17.929], [5.97, 5.403, 23.436], [4.531, 5.406, 21.907], [1.094, -0.303, 15.121], [0.392, 3.654, 21.628], [1.916, 1.592, 19.398], [1.452, 3.797, 18.304], [1.868, 3.656, 23.014], [4.526, 8.906, 21.914], [5.965, 8.902, 23.442], [3.114, 0.163, 21.432], [9.389, 3.37, 17.623], [1.029, 8.883, 14.99], [5.374, 5.555, 15.842], [4.423, 3.502, 14.978], [10.592, 5.388, 17.811], [4.306, 0.765, 16.576], [6.831, 5.3, 19.614], [3.374, 1.535, 17.166], [9.408, 3.832, 13.429], [1.336, 8.105, 13.872], [6.881, 2.62, 15.007], [9.508, 5.455, 15.928], [4.604, 8.029, 13.21], [1.965, 3.091, 14.315], [5.123, 4.747, 14.845], [0.558, 6.287, 14.906], [0.575, 8.097, 16.054], [0.656, 1.464, 14.413], [1.34, 6.845, 18.641], [2.83, 7.458, 12.652]]}, "run_times": ["melt and quench of 2 cells with the learned potential PET-MAD, 64 runs (164 atoms): 2,344 to 6,112 s each on 4 vCPUs (AMD EPYC, Intel Xeon).", "r²SCAN relaxation, 128 runs (164 atoms): 100 to 1,274 s each on 16 vCPUs (AMD EPYC, Intel Xeon).", "HSE06 single point, 4 runs (164 atoms): 484 to 896 s each on 16 vCPUs (AMD EPYC, Intel Xeon)."]}